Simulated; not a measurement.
{"film": "amorphous InGaZnO₄ (cooled at 3 K/ps)", "defect": "one or two trapped holes", "series": "Trapped holes in amorphous InGaZnO₄ (cooled at 3 K/ps), from site to site", "method": "Plane-wave PAW DFT in our DFT code, at the one k-point (¼, ¼, ¼) and at the film's own fixed lattice. r²SCAN found the structures, with the middle of a smooth cutoff at 330 eV in the searches and then at 540 eV. HSE06, DD-PBE0 and HISS are single points at those structures, at 510 eV. DD-PBE0 has 1/ε∞ = 0.275 of exact exchange, by the film's calculated ε∞, and HISS is a double range-separated hybrid. An even number of electrons was relaxed without spin, and then tested for a lower magnetic state in r²SCAN, but not in the hybrids. \"HSE06, relaxed\" is no single point, but has each structure converged again in HSE06. At each charge DFT relaxed starting structures about the site. Where a first round of those gave a form of the wanted sort, with an even number of electrons, a learned potential proposed more. The lowest form of that sort was taken, which needn't be the lowest in the cell. Where hops were searched, it then settled, step by step, into any lower minimum that it reaches with its charge kept, either over less than 0.2 eV or, if that minimum is no hop away, by a way no higher than its lowest hop. The film wasn't annealed about it. No atom comes or goes, and charge 0 is the perfect film. At +2 two O are bonded, as a peroxide. The first starts lay within about 3.5 Å of the chosen O, and were followed wherever they relaxed to. At +1 one hole is trapped, within 4.2 Å of the chosen O, and may lie on other atoms. A single hole counts as trapped if two atoms have at least 0.45 of its spin in r²SCAN, by Hirshfeld's moments. r²SCAN tends to spread a hole, and to distort the film too little about it. It may find none where a hybrid would, and the hybrids' single points may bind one too weakly. That, or a missed form, would make the correlation energy U too low. So a hole was also relaxed in HSE06 directly, with the metals pushed back from one O near the defect, and the spin set there. It began from r²SCAN's lowest minimum, or from the form with no hole, and r²SCAN's starts may include its result. In \"HSE06, relaxed\", levels and comparisons between sites take the lower of the two forms, unless that hole went over 4.2 Å away. Where it's over 0.1 eV the lower, those comparisons leave out the other methods' values that involve this charge, as a film's means always do. They leave out those values in every method where HSE06's hole didn't stay at the defect, and r²SCAN's lies over 0.2 eV above one that spread or went elsewhere. A formation energy has the Fermi level at the same method's conduction edge and has Kumagai and Oba's correction for a charge's images. A level (q/q′) is the Fermi level at which those charges' lowest forms tie. Unless they say otherwise, levels are counted from the same method's conduction edge in the perfect cell, with its atoms at rest, so a positive one is in the band. The valence edge is that cell's highest filled level, and a level under it means that the holes would rather be in the band. Two charges' forms may lie at different places, and what is calculated from both then includes the energy of that move. The edges are from a 2×2×2 mesh through Γ. Electrons that spread over more than a quarter of the atoms are the band's, and give no value. Atoms' charges and spins, lengths and harmonic wavenumbers are r²SCAN's, the last with all but the defect's own atoms held. A free energy adds the ideal gases, those atoms' modes and an O₂'s spin states, less the chosen O's three modes for each O of the film that those atoms include or replace, and no other change in the film's vibrations or edges. To see whether the glass itself had relaxed, each of r²SCAN's forms was undone and relaxed, which can miss a gain. A form one hop away wasn't, and may include one. It's the end of a hop that was recorded, and others may end lower. In, Ga and Zn count as bonded to O, F or N within 2.65, 2.35 and 2.5 Å, and to Cl within 0.35 more. Two anions are bonded within 2.1 Å, or 2.3 with Cl. A metal's count of O leaves out an added O₂. Its bond to O is broken or made if it passes that length by 0.15 Å on both sides. Coordinates are in Å from the middle of the defect's anions, or from the O that has most of a lone hole, as are a form's distances to the chosen site and to other forms. The film's change leaves out any atom that is added or taken out, with its bonds.", "film's_making": "The film is modelled by 8 cubic, periodic and stoichiometric cells of 168 atoms, with no surface and no hydrogen of their own. A learned potential cooled each from a melt, at 3 K/ps from 1,900 to 700 K, at no pressure. r²SCAN relaxed the cells to zero pressure, though a cube keeps a shear stress of about 1 GPa, and aged them: it put a vacancy (neutral, and +2) or a proton at each O, or a hydride beside each metal atom, relaxed, undid that and relaxed again, and kept any form that was over 0.04 eV lower with no O–O or metal–metal bond. A wider search can still find lower ones. A sputtered or ALD film isn't made so, and its structure may differ.", "known_errors": "At 30 sites of ten such defects in three compositions, r²SCAN's search was repeated with up to twice the starts and other random shakes. Of their 55 forms, 51 kept their energy within 0.05 eV. The other four differed by 0.3 to 0.5 eV (20 to 35% of r²SCAN's mean gap), two each way, so a search can miss a lower form. In cells four times as large, relaxed again in r²SCAN at the lower cutoff and with no new search, 55 formation energies moved by 0.13 eV, and 39 levels by 0.12 (root mean squares; both about 9% of that gap). Those of charged added O, of two holes and of two trapped electrons moved by up to 0.5. One lone hole spread further there. At the same structures, 16 r²SCAN levels differed in VASP by 0.04 eV, and 47 formation energies by 0.08 (root mean squares; 3 and 6% of that gap). From each method's conduction edge, 27 two-electron levels of added O, and of N, F or Cl in an O's place, lay on average 0.60 eV higher in r²SCAN than in the RPA with G₀W₀'s edge, and 0.42 higher in HSE06 (20 and 14% of G₀W₀'s gap). DD-PBE0's and HISS's differed from the RPA's by 2 and 4% of it (root mean squares).", "lab_check": "No energy or level of this defect in an amorphous film was compared with a measurement, so those and their trends with composition are unchecked. We found no sound measured energy of a peroxide of In, Ga or Zn. In crystals, the enthalpies of making Li₂O₂, SrO₂ and BaO₂ from their metals' oxides and O₂ were compared with measured ones, at 298 K and with r²SCAN's harmonic modes. HSE06's were too high by 0.29 eV for each added O (a root mean square; 49% of their size), which misses our bar of 0.2 eV, DD-PBE0's by 49%, HISS's by 41% and r²SCAN's by 27%. HSE06's changes between metals were off by 17% of the measured changes, within our bar of 50%. In crystalline β-Ga₂O₃ a spin resonance is put down to a hole that traps itself on one O, though that is disputed. r²SCAN's search found none there, which is a miss. HSE06's direct relaxation was added after that, and so doesn't count, but traps one, with its level 0.14 eV (3% of the gap) over the valence edge. HSE06's gap of amorphous InGaZnO₄ is 21% under measured ones, and DD-PBE0's and HISS's are 8 to 9% over.", "cell": {"atoms": "In24 Ga24 Zn24 O96", "side_Å": 12.86, "film's_density_g/cm³": 5.88}, "site": "cell 1, site 99, an O that was chosen for having the largest share of its cell's highest filled level in r²SCAN, though its defect then led to a lower form of the cell", "that_O_in_the_perfect_film": {"its_metals_(and_how_many_O_each_has)": "Ga at 1.86 Å (4 O), Zn at 2.01 Å (4 O), Ga at 2.08 Å (5 O), Zn at 2.16 Å (4 O)", "Bader_charge_e": -1.32, "electron's_potential_energy_over_the_mean_at_O_eV": -0.11, "atoms_within_3.5_Å_of_it_xyz": "O 0.00 0.00 0.00; Ga 1.41 -0.53 1.09; Zn -1.13 -1.45 -0.80; Ga -1.04 0.97 1.51; Zn 0.83 0.62 -1.90; O 0.31 0.03 2.62; O -2.30 1.30 0.11; O 2.72 0.65 0.58; Ga -2.06 1.31 -1.72; O -0.44 2.13 -2.12; O -2.08 -0.44 -2.20; O 1.60 -2.33 1.27; O -0.34 2.67 1.55; O 1.04 -1.12 -2.75; O -2.66 -1.71 0.40; O -0.16 -3.08 -1.22"}, "cell's_gap_eV": {"r²SCAN": 1.44, "HSE06": 2.56, "DD-PBE0": 3.5, "HISS": 3.48, "HSE06, relaxed": 2.61}, "calculated_static_permittivity_in_the_correction": 12.8, "charges": [{"charge": "+2", "starting_structures": "51, of which 3 shared their charge with a band, or had no bond to hold it", "it_is": "a peroxide ion", "bonds": ["O–O at 1.490 Å"], "its_anions": [{"atom": "O", "its_metals_(and_how_many_O_each_has)": "Ga at 1.93 Å (4 O), Ga at 1.98 Å (5 O), Zn at 2.48 Å (5 O)", "Bader_charge_e": -0.75}, {"atom": "O", "its_metals_(and_how_many_O_each_has)": "Zn at 1.97 Å (5 O), Zn at 2.07 Å (4 O)", "Bader_charge_e": -0.67}], "from_the_chosen_site_Å": 2.7, "film's_change": {"furthest_move": "O by 2.58 Å", "move_over_0.5_Å": "4 O, 1 In and 1 Zn", "bonds_broken": "4 In–O, 2 Ga–O and 1 Zn–O", "bonds_made": "1 In–O, 1 Ga–O and 1 Zn–O"}, "atoms_within_3.5_Å_xyz": "O 0.14 -0.61 0.40; O -0.14 0.61 -0.40; Zn 0.79 1.72 0.93; Ga -1.38 -1.75 0.68; Ga 2.06 -1.11 0.21; Zn -1.45 0.03 -1.89; O 2.44 0.57 1.14; O -2.33 -1.30 -0.76; O 0.08 -0.40 -2.96; Zn -0.49 -0.20 2.96; O -0.23 1.65 2.61; O 1.29 -2.64 -1.16; O 2.82 -0.37 -1.38; Ga 1.37 0.93 -2.73; O 0.62 -1.79 2.64; O -2.30 -0.98 2.17", "its_own_atoms'_wavenumbers_cm⁻¹": [854, 599, 506, 273, 233, 213], "formation_energy_eV": {"r²SCAN": 2.76, "HSE06": 3.08, "DD-PBE0": 3.89, "HISS": 3.96, "HSE06, relaxed": 3.11}, "of_which_the_images'_correction_in_r²SCAN_eV": 0.47}, {"charge": "+1", "starting_structures": "12, of which 10 spread the hole over many atoms", "atoms_with_at_least_0.1_of_the_hole's_spin": [{"atom": "O", "its_metals_(and_how_many_O_each_has)": "Zn at 1.98 Å (4 O), Zn at 1.99 Å (5 O), Ga at 2.06 Å (5 O)", "Bader_charge_e": -0.88, "spin": 0.67}, {"atom": "O", "its_metals_(and_how_many_O_each_has)": "Ga at 1.83 Å (4 O), Ga at 1.87 Å (5 O), Zn at 2.18 Å (5 O)", "Bader_charge_e": -1.19, "spin": 0.2, "from_the_first_Å": 2.34}], "from_the_chosen_site_Å": 3.36, "film's_change": {"furthest_move": "O by 2.32 Å", "move_over_0.5_Å": "3 O, 1 In and 1 Zn", "bonds_broken": "4 In–O and 1 Zn–O", "bonds_made": "1 In–O, 1 Ga–O and 1 Zn–O"}, "atoms_within_3.5_Å_xyz": "O 0.00 0.00 0.00; Zn -1.38 -1.21 -0.75; Zn 0.76 0.25 1.82; Ga 1.26 -0.27 -1.61; O 0.35 -1.85 1.40; O 0.03 -1.72 -1.98; O 1.16 2.17 1.17; O 0.35 1.16 -2.55; O 2.60 0.92 -0.99; O -2.87 -0.04 -1.37; O -1.56 2.68 -0.72; In -2.84 1.58 0.41; Ga 2.05 2.56 -0.46; O 2.89 -1.64 -0.34; O -2.34 -2.34 0.64; Ga 2.15 -2.34 1.27; O 2.57 -0.65 2.16", "formation_energy_eV": {"r²SCAN": 1.53, "HSE06": 1.89, "DD-PBE0": 2.31, "HISS": 2.42, "HSE06, relaxed": 1.9}, "of_which_the_images'_correction_in_r²SCAN_eV": 0.11, "the_hole_as_it_relaxed_in_HSE06_directly,_with_that_method's_lengths_and_spins": {"atoms_with_at_least_0.1_of_the_hole's_spin": [{"atom": "O", "its_metals_(and_how_many_O_each_has)": "Zn at 2.00 Å (5 O), Zn at 2.01 Å (4 O), Ga at 2.11 Å (5 O)", "spin": 0.77}, {"atom": "O", "its_metals_(and_how_many_O_each_has)": "Ga at 1.82 Å (4 O), Ga at 1.86 Å (4 O), Zn at 2.18 Å (5 O)", "spin": 0.14, "from_the_first_Å": 2.36}], "from_the_chosen_site_Å": 3.35, "from_the_other_charges'_forms_Å": {"+2": 1.6}, "film's_change": {"furthest_move": "O by 2.35 Å", "move_over_0.5_Å": "2 O, 1 In and 1 Zn", "bonds_broken": "4 In–O and 1 Zn–O", "bonds_made": "1 In–O, 1 Ga–O and 1 Zn–O"}, "formation_energy_eV": {"HSE06, relaxed": 1.9}}}], "between_the_charges'_forms_in_r²SCAN_Å": {"+2 and +1": 1.6}, "levels_from_the_conduction_edge_eV": {"(+2/0)": {"r²SCAN": -1.38, "HSE06": -1.54, "DD-PBE0": -1.95, "HISS": -1.98, "HSE06, relaxed": -1.55}, "(+2/+1)": {"r²SCAN": -1.24, "HSE06": -1.19, "DD-PBE0": -1.59, "HISS": -1.54, "HSE06, relaxed": -1.21}, "(+1/0)": {"r²SCAN": -1.53, "HSE06": -1.89, "DD-PBE0": -2.31, "HISS": -2.42, "HSE06, relaxed": -1.9}}, "those_levels_over_the_valence_edge_eV": {"(+2/0)": {"r²SCAN": 0.06, "HSE06": 1.02, "DD-PBE0": 1.56, "HISS": 1.5, "HSE06, relaxed": 1.06}, "(+2/+1)": {"r²SCAN": 0.21, "HSE06": 1.37, "DD-PBE0": 1.92, "HISS": 1.94, "HSE06, relaxed": 1.4}, "(+1/0)": {"r²SCAN": -0.08, "HSE06": 0.67, "DD-PBE0": 1.2, "HISS": 1.06, "HSE06, relaxed": 0.71}}, "correlation_energy_U,_the_second_electron's_level_less_the_first's_eV": {"r²SCAN": -0.29, "HSE06": -0.7, "DD-PBE0": -0.72, "HISS": -0.87, "HSE06, relaxed": -0.69}, "notes": ["Adding this defect and undoing it lowered the cell by 0.07 eV in r²SCAN, so the search began again from the lower cell, in which the chosen O may have moved, and all values are counted from that.", "At charge +2, a lower form was kept from the search before that. Its film's change may include the difference between the two cells.", "At charge +1, the film doesn't go back once the defect is undone, but in r²SCAN stays 0.51 eV over where it began.", "In r²SCAN the level (+1/0) is under the valence edge, so that charge's holes would rather be in the band."], "note_on_the_runs": "A run of rough relaxations has up to four, with the time of all and the steps of the longest.", "run_times": ["rough r²SCAN relaxations of a search, in our DFT code, 64 runs (168 atoms): 107 to 2,311 s each on 4 vCPUs (AMD EPYC, Intel Xeon).", "relaxations with a learned potential, and not DFT, 2 runs (168 atoms): 7 s each on one shared H100.", "r²SCAN relaxation and single point, in our DFT code, 8 runs (168 atoms): 175 to 596 s each on 8 vCPUs (AMD EPYC, Intel Xeon).", "single points in HSE06, DD-PBE0, HISS, with the search for lower states, in our DFT code, 4 runs (168 atoms): 43 to 137 s each on one H100.", "HSE06 relaxation and single point, in our DFT code, 6 runs (168 atoms): 26 to 60 s each on one H100.", "r²SCAN force constants by finite differences, in our DFT code, 2 runs (168 atoms): 458 to 563 s each on 8 vCPUs (Intel Xeon).", "rough r²SCAN relaxations of a search, in our DFT code (168 atoms): 59 s on 8 vCPUs (AMD EPYC).", "single points in r²SCAN, HSE06, DD-PBE0, HISS, with the search for lower states, in our DFT code (168 atoms): 135 s on one H100.", "single points in HSE06, with the search for lower states, in our DFT code (168 atoms): 38 s on one H100."]}